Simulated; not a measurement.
{"step": "Mo(N(CH3)2)* → Mo* + N(CH3)2*", "face": "tetragonal MoSi₂(110)", "about": "Part of a network of reactions for the thermal atomic layer deposition of MoSi2 on itself. The slab was cut from the crystal at rev-vdW-DF2's lattice (a = 3.215, c = 7.867 Å), and is 6.8 Å thick, with its lowest 50% of atoms held and Mo and Si outermost. In rev-vdW-DF2 its surface energy is 8% above that of the lowest face that was tried, (112), at chemical potentials midway between those of the film's equilibria with its two neighbouring solids. In rev-vdW-DF2's tests of this slab with Cl, CO and an adatom, a finer k-mesh than the energies' moved an energy of adsorption by up to 0.005 eV (0.2%), a wider cell (where the site was the same) by 0.007 eV (0.3%), and more held layers by 0.04 eV (2.1%), where the percentages are of those energies' mean size. The film is taken to be this form of the crystal, though it may grow in another, or be amorphous.", "method": "Plane-wave PAW DFT in our DFT code. rev-vdW-DF2 made the structures and vibrations, from starts that learned potentials proposed, and r²SCAN+rVV10, optB88-vdW and RPBE are single points on those structures. optB88-vdW is close kin to rev-vdW-DF2, so their agreement shows little, and RPBE has no dispersion, so it binds large fragments too weakly. A star marks what is adsorbed. Each fragment is alone in its cell on a clean face, where a film that grows is crowded and rough. Energies are electronic, with no zero-point energy unless they say so. The slab is Mo28Si56, with its lowest 42 atoms held, in a cell of 1.25 nm² by 25 Å, with a dipole correction. Its k-mesh is 2×2 shifted for structures and 3×3 for energies, which are extrapolated from a Gaussian smearing of 0.2 eV. Each energy had a search for lower electronic states. rev-vdW-DF2's also tested for a magnet, and the other methods have spin only where it found one. Wavenumbers are with the slab held still, so by the reduced mass the stretch of a bond to one of its atoms is too low, by up to about half where that atom is much the lighter. Reactants and products are each at their lowest found, and apart, from runs that aren't among those timed here. Atoms count as bonded within 1.22 times the sum of their covalent radii plus 0.1 Å, and hollows of different stacking aren't told apart.", "search": "The learned potential PET-MAD began 18 scans and 40 guesses with the bonds half made, and refined the lowest, which it also tried at 24 other places. Another learned potential climbed from 32 copies of the lowest tops. DFT tried 3 of the lowest paths, and a lower one may exist. Moves between sites and conformers are taken to be faster than the step. One calculator jumped between all these structures, which is the likely cause of any warning on its trajectory's energy.", "known_errors": ["Against 15 barriers of small molecules on Ru, Rh, Ir and NiAl, derived from measurements (three are those of functionals that match molecular beams, one of them RPBE), the mean absolute error was 0.41 eV (46% of the mean size) in rev-vdW-DF2, 0.50 (55%) in r²SCAN+rVV10, 0.35 (39%) in optB88-vdW and 0.16 (18%) in RPBE. On average rev-vdW-DF2 put the 7 from the gas 0.56 eV (77%) too low, the 5 splittings on the surface 0.29 eV (31%) too low and the 3 recombinations 0.28 eV (22%) too high. In rev-vdW-DF2, 29 differences between them of over 0.2 eV (0.87 on average) were 58% off, and 86% had the right sign. So rev-vdW-DF2 missed our pass mark (0.2 eV and 25%, with differences under 50% off and 85% right in sign). RPBE met it. Trends between faces are barely tested. No measured case had a halogen, a precursor or a large ligand, or was on Mo or a silicide.", "In all 26 whole reactions that were checked against tabulated enthalpies (of metal halides, carbonyls and RuO₄), all four methods put the way from the gaseous precursor to the film too far uphill, by a mean 1.6 to 1.9 eV a molecule (47% to 57% of the mean size). Their spread doesn't show this error, and how it's shared among the steps is unknown.", "A random 162 steps were searched again on PET-MAD alone, about three times as hard and from another seed. In rev-vdW-DF2 its top was over 0.1 eV lower (about 14% of a typical barrier) in 24, and that much higher in 11. Only 10 of the lower ones were converged saddles that lead to the products, and those were at most 0.5 eV lower.", "As a test of the program alone, VASP made r²SCAN+rVV10 single points on the same structures for 1099 steps of smaller fragments without spin. Its barriers differed from our DFT code's by a mean 0.004 eV (0.6% of their mean size), and by at most 0.03."], "outcome": "The top is a saddle that was converged on DFT's forces, with a negative curvature along its mode. DFT relaxations from its two sides gave the structures before and after it. Those could stop at 0.05 eV/Å, so either may be a shelf and no true minimum.", "top_above_the_reactants_eV": {"rev-vdW-DF2": 0.98, "r²SCAN+rVV10": 1.06, "optB88-vdW": 0.97, "RPBE": 1.3, "range": "0.33 eV, 31% of their mean size (0.09 eV without RPBE)"}, "reaction_energy_eV": {"rev-vdW-DF2": 0.6, "r²SCAN+rVV10": 0.76, "optB88-vdW": 0.6, "RPBE": 0.91, "range": "0.31 eV, 43% of their mean size (0.16 eV without RPBE)", "signs": "agree"}, "rates": {"about": "By transition-state theory, at kT/h over the highest in free energy of the top and the two sides, with no tunnelling, diffusion or count of equivalent paths. Where two fragments meet, a constant is per site, and is to be multiplied by both coverages. The adsorbate's atoms vibrate harmonically on a rigid slab, with imaginary modes and those under 50 cm⁻¹ raised to that, which understates the entropy of what is loosely bound.", "°C": [200, 300, 400], "forward": {"rev-vdW-DF2_zero_point_change_to_the_top_eV": -0.02, "rev-vdW-DF2_prefactor_over_the_top_at_300_°C_per_s": "9.1e+11", "log10_rate_constant_per_s": {"rev-vdW-DF2": [1.7, 3.5, 4.8], "r²SCAN+rVV10": [0.9, 2.8, 4.2], "optB88-vdW": [1.8, 3.6, 4.9], "RPBE": [-1.7, 0.7, 2.4], "range": [3.5, 2.9, 2.5], "range_without_RPBE": [0.9, 0.8, 0.7]}}, "backward": {"rev-vdW-DF2_zero_point_change_to_the_top_eV": 0.0, "rev-vdW-DF2_prefactor_over_the_top_at_300_°C_per_s": "9.2e+11", "log10_rate_constant_per_s": {"rev-vdW-DF2": [7.9, 8.6, 9.1], "r²SCAN+rVV10": [8.8, 9.4, 9.8], "optB88-vdW": [8.1, 8.7, 9.2], "RPBE": [7.8, 8.5, 9.1], "range": [1.0, 0.9, 0.7], "range_without_RPBE": [0.9, 0.8, 0.7]}}}, "in_rev-vdW-DF2": {"apart": {"Mo(N(CH3)2)*": "Mo to 1 Mo and 3 Si", "Mo*": "Mo to 2 Mo and 2 Si", "N(CH3)2*": "N to 1 Mo"}, "along_the_path": {"before": {"eV_against_the_top_on_the_structures_mesh": -0.68, "parting_Mo1–N6_Å": 2.2, "bonded": "Mo to 2 Mo and 2 Si; N to 1 Mo"}, "top": {"eV_against_the_top_on_the_structures_mesh": 0.0, "parting_Mo1–N6_Å": 3.25, "bonded": "Mo to 1 Mo and 3 Si; N to 1 Mo"}, "after": {"eV_against_the_top_on_the_structures_mesh": -0.19, "parting_Mo1–N6_Å": 4.11, "bonded": "Mo to 2 Mo and 2 Si; N to 1 Mo"}}, "at_the_top": {"bonds_to_the_slab_Å": {"Mo1–Si(s)": [2.3, 2.67, 2.75], "Mo1–Mo(s)": [2.38], "N6–Mo(s)": [2.07]}, "own_bonds_Å": {"C2–N6": 1.46, "N6–C7": 1.46}, "bader_charge_e": -0.46, "bader_charges_e": {"Mo1": -0.04, "C2": 0.32, "N6": -1.05, "C7": 0.33}, "work_function_eV": {"clean": 4.45, "with_it": 3.99}, "d_band_centre_of_the_bonded_atoms_when_clean_eV": -0.11, "moment_of_the_cell_μB": 0.53, "largest_move_of_a_slab_atom_Å": 0.4, "wavenumbers_cm-1": "48i 72 82 100 138 192 205 243 267 283 303 529 922 1020 1048 1083 1123 1187 1374 1394 1409 1421 1431 1435 2825 2833 2900 2902 2970 2970", "structure_Å": "Mo1 0.00 0.00 1.64; C2 -2.50 -2.67 2.99; H3 -2.23 -2.34 4.01; H4 -3.13 -3.59 3.09; H5 -3.13 -1.89 2.54; N6 -1.31 -2.93 2.19; C7 -0.34 -3.67 2.99; H8 -0.65 -4.73 3.11; H9 -0.25 -3.24 4.00; H10 0.65 -3.66 2.52; Si(s) 0.44 -1.22 -0.26; Si(s) -2.16 -0.38 0.12; Si(s) 2.12 1.07 0.26; Mo(s) -0.47 1.57 -0.09; Mo(s) -1.35 -2.94 0.13"}}, "run_times": ["a search for a fragment's poses with the learned potential PET-MAD (94 atoms): 626 s on 16 vCPUs (AMD EPYC).", "a search for a step's saddles with the learned potential PET-MAD (94 atoms): 1,092 s on 16 vCPUs (Intel Xeon).", "rev-vdW-DF2 search for a saddle and its ends in our DFT code, with the learned potential PET-MAD choosing the steps, 2 runs (94 atoms): 1,025 to 1,562 s each on 16 vCPUs (AMD EPYC, Intel Xeon).", "rev-vdW-DF2 relaxation of a slab in our DFT code (84 atoms): 23 s on 16 vCPUs (AMD EPYC).", "rev-vdW-DF2 single point on a slab in our DFT code, with a search for lower electronic states, 3 runs (84 to 94 atoms): 23 to 1,224 s each on 16 vCPUs (AMD EPYC, Intel Xeon).", "r²SCAN+rVV10 single point on a slab in our DFT code, with a search for lower electronic states, 2 runs (84 to 94 atoms): 89 to 583 s each on 16 vCPUs (AMD EPYC, Intel Xeon).", "optB88-vdW single point on a slab in our DFT code, with a search for lower electronic states, 2 runs (84 to 94 atoms): 34 to 339 s each on 16 vCPUs (AMD EPYC).", "RPBE single point on a slab in our DFT code, with a search for lower electronic states, 2 runs (84 to 94 atoms): 37 to 144 s each on 16 vCPUs (AMD EPYC).", "searches for saddles and their ends with a learned potential, and not DFT (94 atoms): 23 s on one shared H100.", "rev-vdW-DF2 force constants of an adsorbate by finite differences in our DFT code, 2 runs (94 atoms): 886 to 947 s each on 16 vCPUs (AMD EPYC, Intel Xeon)."]}